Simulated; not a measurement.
{"material": "amorphous Ge₃₀Sb₁₅Se₃₇Te₁₈", "nominal_atomic_percent": {"Ge": 30.0, "Sb": 15.0, "Se": 37.0, "Te": 18.0}, "how_its_cells_were_made": "A learned potential (a NEP) cooled 6 melts of about 100 atoms (starting temperature 1200 K) at 0.7 K/ps, under 0.3 GPa, and another, PET-MAD, annealed them. VASP, in r²SCAN+rVV10 without spin, then relaxed each glass's atoms and volume at 0 K. The melts were cooled under a load, which was chosen to bring six trial glasses near their measured densities. So fast a quench leaves more disorder than a real glass has, and the composition may really crystallise or unmix.", "cell": "Number 2 of 6. One cell's values scatter about the glass's.", "atoms_in_the_cell": {"Ge": 31, "Sb": 16, "Se": 38, "Te": 18}, "structure": {"method": "A learned potential's quench, last relaxed in r²SCAN+rVV10 by our DFT code.", "cubic_cell_side_angstrom": 14.71, "positions_angstrom": {"Ge": [[2.18, 3.62, 12.13], [2.96, 6.59, 5.58], [0.22, 14.52, 4.02], [1.68, 8.72, 7.65], [11.27, 0.07, 12.81], [13.85, 4.23, 2.5], [13.34, 12.03, 1.55], [7.73, 6.96, 1.43], [0.1, 3.35, 6.01], [11.44, 10.41, 3.8], [10.59, 1.18, 10.69], [4.22, 13.43, 2.0], [3.75, 7.59, 1.12], [12.03, 12.63, 12.03], [11.08, 2.77, 0.31], [11.59, 7.63, 10.86], [6.59, 6.6, 5.47], [10.26, 13.86, 4.15], [12.58, 10.44, 13.03], [8.27, 11.83, 7.62], [5.53, 6.02, 1.99], [10.04, 7.64, 7.55], [11.82, 0.24, 7.5], [2.34, 1.12, 4.15], [5.41, 5.79, 13.32], [3.49, 14.29, 12.37], [4.43, 2.8, 11.41], [14.54, 4.51, 9.93], [8.27, 9.48, 10.4], [10.03, 12.28, 10.6], [14.18, 12.46, 5.14]], "Sb": [[9.82, 2.89, 4.07], [4.95, 9.81, 7.03], [6.59, 10.6, 0.57], [14.29, 10.3, 8.1], [1.14, 0.97, 9.05], [13.48, 7.35, 5.8], [0.67, 11.26, 10.55], [9.01, 3.85, 8.73], [2.97, 2.79, 7.73], [8.5, 2.02, 0.26], [0.31, 6.44, 14.15], [2.42, 12.42, 0.23], [10.76, 5.3, 14.26], [5.29, 1.74, 9.09], [8.23, 9.27, 2.72], [5.97, 13.96, 5.32]], "Se": [[3.49, 7.23, 13.48], [9.3, 5.21, 1.85], [13.56, 13.16, 10.3], [13.55, 1.26, 5.34], [14.0, 9.23, 11.49], [11.12, 12.16, 1.18], [0.99, 12.11, 6.9], [3.21, 0.56, 6.31], [9.8, 0.94, 5.96], [14.44, 14.18, 1.71], [12.74, 1.63, 13.77], [3.43, 9.43, 9.16], [2.01, 5.5, 10.75], [13.08, 4.85, 4.84], [14.35, 10.64, 14.6], [4.23, 9.95, 1.49], [6.51, 13.12, 1.42], [11.99, 2.37, 2.52], [9.75, 14.21, 9.12], [1.33, 6.36, 7.52], [7.45, 9.46, 7.88], [6.18, 8.61, 4.2], [1.73, 3.39, 4.11], [5.02, 7.03, 7.22], [4.14, 12.09, 13.0], [14.1, 10.67, 3.5], [5.7, 4.82, 11.22], [12.3, 6.54, 7.94], [8.35, 1.2, 2.78], [6.51, 3.71, 7.9], [1.61, 14.62, 13.74], [5.28, 1.06, 12.88], [0.38, 2.24, 11.22], [3.97, 1.09, 2.41], [2.39, 9.06, 5.4], [11.31, 8.11, 4.58], [3.0, 14.09, 10.04], [7.79, 11.84, 11.15]], "Te": [[11.74, 12.22, 6.05], [12.92, 5.38, 11.98], [8.95, 14.24, 13.8], [8.95, 5.74, 5.92], [5.58, 4.62, 4.14], [3.91, 12.31, 4.33], [1.42, 7.34, 2.13], [8.54, 2.64, 11.29], [8.18, 12.1, 4.77], [9.06, 6.44, 9.92], [5.72, 12.84, 7.87], [12.16, 2.51, 9.09], [5.28, 4.0, 0.41], [1.2, 3.77, 14.56], [10.68, 10.19, 9.22], [10.56, 8.87, 13.25], [12.73, 6.47, 1.2], [7.41, 7.44, 13.59]]}}, "density": {"method": "The volume that VASP's r²SCAN+rVV10 gave after the learned potential's quench.", "known_error": "It was about 4% under the measured density in 32 chalcogenide glasses and films.", "g_per_cm3": 4.95}, "thermal_conductivity": {"method": "Calculated by the harmonic theory of Allen and Feldman, in r²SCAN+rVV10 without spin, by our plane-wave PAW DFT code. That relaxed the cell's atoms again at its volume, to 0.003 eV/Å, and found its force constants by perturbation theory, at 300 eV and Γ. They were interpolated to 4×4×4 wavevectors, with the long-ranged forces of the Born charges. A mode's diffusivity sums its couplings to the others by the heat flux, and we gave that sum's delta function a Gaussian's standard deviation of 0.34 meV, which is four spacings of the lower half of the modes. The modes have Bose–Einstein statistics, and the structure is frozen at every temperature. Anharmonicity, the long free paths of sound waves, any electrons' heat and a film's interfaces are left out.", "known_error": "It usually reads low, and it failed its check on changes. For about 35 chalcogenide glasses and films at room temperature, it gave a median of about 0.75 of the measured value, and 0.6 to 1.15 for eight in ten. Most bulk selenides read about 0.7, as did Ge₂Sb₂Te₅, the best-measured film, while one laboratory's films and two Te-rich glasses mostly read high. It followed the changes among bulk Ge–Ga–Se glasses, but among like tellurides it did worse than assuming none. Other temperatures are unchecked, and many such glasses soften or crystallise below 600 K.", "at_300_k_w_per_m_k": 0.146, "along_x_y_and_z_at_300_k_w_per_m_k": [0.141, 0.147, 0.151], "by_temperature_w_per_m_k": {"100 K": 0.134, "150 K": 0.141, "200 K": 0.144, "250 K": 0.145, "300 K": 0.146, "400 K": 0.147, "500 K": 0.148, "600 K": 0.148}}, "dielectric_response": {"method": "Perturbation theory in r²SCAN+rVV10 by our DFT code, on one shifted k-point, with the ions' part from the harmonic modes at Γ. One soft mode can dominate that part in a cell.", "known_error": "These weren't checked against measurements, and defect levels in a quenched cell's gap can inflate them. In 99 chalcogenide cells the electronic constant was a median 6% above that of a method in VASP, and the static one 9%.", "electronic_dielectric_constant": 11.1, "static_dielectric_constant": 20.8, "mean_born_charges_e": {"Ge": 2.1, "Sb": 2.42, "Se": -1.94, "Te": -1.68}}, "run_times": ["r²SCAN+rVV10 relaxation, perturbation theory with a field and Allen–Feldman sums in our DFT code (103 atoms): 2,980 s on 16 vCPUs (AMD EPYC)."]}